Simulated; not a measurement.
{"formula": "Ru4Al3Si", "space_group": "P4/mmm", "property": "relaxed structure and formation energy", "method": {"name": "r²SCAN", "program": "dft", "known_error": "On alloys and other crystals with few anions or none in our tests, it missed measured formation enthalpies by 0.05 eV per atom and volumes by 1.5% on average. Its competing phases and elements may have used one too. Put on one zero, their energies agreed within 0.13 meV per atom in nine of ten, but about one magnetic run in fifty ended in another state."}, "notes": ["A learned potential took the relaxation's first steps, and DFT finished it. No distortion of lower symmetry was looked for, except any that an order of spins or orbitals brings, so the crystal may be unstable against one.", "The hull is built from a list of measured and predicted phases of these elements, in the same method. Most of those were relaxed by a learned potential and then loosely by DFT, which in a few left the potential's cell as it was.", "In our tests the cohesive energies of 22 transition metals missed by 0.4 eV per atom on average, and a compound carries its elements' errors in proportion.", "The states at the Fermi level are averaged over about 0.1 eV.", "A label such as Ru1 counts that element's sites, in the structure's order.", "The formation energy is relative to hcp Ru, fcc Al and diamond Si."], "values": {"formation_energy_eV_per_atom": -0.739, "energy_above_hull_meV_per_atom": 13, "cohesive_energy_eV_per_atom": 5.82, "band_gap_eV": 0.0, "states_at_fermi_level_per_eV_per_atom": 0.62, "unenhanced_sommerfeld_coefficient_mJ_per_K2_per_mol_of_atoms": 1.46, "density_g_per_cm3": 8.2, "volume_Å3_per_atom": 12.99, "magnetic_order": "none", "dimensions_of_bonding": 3, "is_polar": false, "nearest_neighbours_Å": {"Ru–Si": 2.51, "Ru–Al": 2.56}, "neighbours": {"Ru1": "8 Al (4 at 2.56 and 4 at 2.58 Å) and 6 Ru (4 at 2.95, 1 at 3.02 and 1 at 3.05 Å)", "Ru2": "4 Si at 2.51 Å, 4 Al at 2.62 Å and 6 Ru (1 at 2.78, 4 at 2.95 and 1 at 3.05 Å)", "Al1": "8 Ru at 2.58 Å and 6 Al (4 at 2.95 and 2 at 2.98 Å)", "Al2": "8 Ru (4 at 2.56 and 4 at 2.62 Å), 5 Al (4 at 2.95 and 1 at 2.98 Å) and 1 Si at 2.97 Å", "Si": "8 Ru at 2.51 Å, 4 Si at 2.95 Å and 2 Al at 2.97 Å"}, "lowest_mixture_of_other_formulas": [{"formula": "Ru3Al2Si", "space_group": "Cmmm", "share_of_atoms": 0.5, "formation_energy_eV_per_atom": -0.76, "structure_is_from": "Alexandria"}, {"formula": "Ru6Al5Si", "space_group": "Cmmm", "share_of_atoms": 0.5, "formation_energy_eV_per_atom": -0.743, "structure_is_from": "Alexandria"}], "energy_above_that_mixture_meV_per_atom": 12}, "structure": {"cell": {"a": 2.954, "c": 11.905}, "sites": [["Ru", "2g", 0, 0, 0.1268], ["Ru", "2g", 0, 0, 0.3831], ["Al", "1c", 0.5, 0.5, 0], ["Al", "2h", 0.5, 0.5, 0.2505], ["Si", "1d", 0.5, 0.5, 0.5]], "relaxed_in": "r²SCAN", "before_relaxation": {"source": "a calculated one from the Alexandria database", "space_group": "P4/mmm", "cell": {"a": 2.978, "c": 11.999}, "sites": [["Ru", "2g", 0, 0, 0.1269], ["Ru", "2g", 0, 0, 0.3832], ["Al", "1c", 0.5, 0.5, 0], ["Al", "2h", 0.5, 0.5, 0.2513], ["Si", "1d", 0.5, 0.5, 0.5]]}}, "notes_on_the_results": {"notes": ["The crystal lies 13 meV per atom above another structure of this formula, one built by analogy with a form of V₃Ru₄Si, in space group R-3m. That structure has a formation energy of −0.753 eV per atom and 13.0 Å³ per atom, and is listed with 8 atoms in its primitive cell. On its own mesh of k-points, that structure's gap is zero in r²SCAN.", "The relaxed crystal is itself among the listed phases, one from Alexandria.", "No lower state came from starting with parallel or opposed spins."]}, "run_times": {"relaxation_and_ground_state": ["The learned potential PET-MAD, first guess at the structure, which DFT may not use (8 atoms): 11 s on 4 vCPUs (Intel Xeon).", "r²SCAN single point, 11 runs: from 3 s (8 atoms, 288 k-points, light settings) to 41 s (16 atoms, 144 k-points, spin-polarised, light settings) on 4 vCPUs, summing to 2.6 min.", "r²SCAN relaxation (8 atoms, 392 k-points, 4 steps): 13 s on 4 vCPUs (Intel Xeon Platinum 8488C).", "r²SCAN relaxation (8 atoms, 864 k-points, 4 steps): 6 s on 16 vCPUs (AMD EPYC).", "r²SCAN single point with band energies (8 atoms, 484 k-points, bands at 207 k-points): 15 s on 4 vCPUs (Intel Xeon 6975P-C).", "Together these used 15 vCPU-minutes."]}}